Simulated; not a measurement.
{"formula": "C11H12OS2", "space_group": "P-1", "property": "electric field gradients and quadrupole couplings", "method": {"name": "r²SCAN+rVV10", "program": "dft", "known_error": "In our tests on 74 crystals, 83 quadrupole couplings of various elements lay typically 10% from the measured ones, and within 25% four times in five, though small ones can be far off."}, "notes": ["The gradients are for atoms at rest. Vzz is the tensor's principal value of largest size. A coupling is the size of eQVzz/h, for the isotope's tabulated quadrupole moment Q (Stone, IAEA, INDC(NDS)-0833, 2021). A site's number counts its element's sites in the structure's order.", "Our tests had no ²H. Where water or a CH₃, NH₃ or NH₄ group turns, a measured coupling is an average, and can be far smaller.", "The remaining notes are on the crystal's structure and ground state.", "In a crystal of molecules, the gap in r²SCAN+rVV10 was typically 35 to 45% narrower than by G₀W₀ in our tests."], "caution": "Some of these results are doubtful; see the notes after them.", "structure": {"cell": {"a": 4.977, "b": 7.899, "c": 14.076, "alpha": 83.07, "beta": 90.01, "gamma": 73.89}, "sites": [["C", "2i", 0.0123, 0.3054, 0.2115], ["C", "2i", 0.0477, 0.0076, 0.1211], ["C", "2i", 0.1032, 0.6818, 0.4959], ["C", "2i", 0.1131, 0.9677, 0.7973], ["C", "2i", 0.1252, 0.8173, 0.752], ["C", "2i", 0.1626, 0.2845, 0.1278], ["C", "2i", 0.1808, 0.1321, 0.0843], ["C", "2i", 0.2658, 0.0962, 0.7643], ["C", "2i", 0.299, 0.4205, 0.0844], ["C", "2i", 0.4118, 0.0897, 0.6806], ["C", "2i", 0.4386, 0.7905, 0.3562], ["H", "2i", -0.0035, 0.4221, 0.247], ["H", "2i", 0.0211, 0.3307, 0.5651], ["H", "2i", 0.0329, 0.2717, 0.4463], ["H", "2i", 0.0652, 0.8903, 0.0863], ["H", "2i", 0.2855, 0.4321, 0.0064], ["H", "2i", 0.2537, 0.5552, 0.5212], ["H", "2i", 0.2499, 0.7914, 0.6895], ["H", "2i", 0.2988, 0.1129, 0.0197], ["H", "2i", 0.3674, 0.2997, 0.7913], ["H", "2i", 0.2029, 0.5505, 0.1071], ["H", "2i", 0.4098, -0.0162, 0.6386], ["H", "2i", 0.5212, 0.3822, 0.1058], ["O", "2i", 0.2555, 0.2191, 0.8213], ["S", "2i", 0.279, 0.8483, 0.4628], ["S", "2i", 0.4085, 0.6127, 0.3067]], "relaxed_in": "r²SCAN+rVV10", "starting_structure": "a measured one from the Crystallography Open Database"}, "values": {"sites": {"C1": {"Vzz_1e21_V_per_m2": 2.78, "asymmetry": 0.07}, "C2": {"Vzz_1e21_V_per_m2": 3.3, "asymmetry": 0.14}, "C3": {"Vzz_1e21_V_per_m2": 2.81, "asymmetry": 0.11}, "C4": {"Vzz_1e21_V_per_m2": 2.06, "asymmetry": 0.66}, "C5": {"Vzz_1e21_V_per_m2": 3.06, "asymmetry": 0.19}, "C6": {"Vzz_1e21_V_per_m2": 3.54, "asymmetry": 0.21}, "C7": {"Vzz_1e21_V_per_m2": 2.77, "asymmetry": 0.17}, "C8": {"Vzz_1e21_V_per_m2": -3.75, "asymmetry": 0.64}, "C9": {"Vzz_1e21_V_per_m2": 0.74, "asymmetry": 0.26}, "C10": {"Vzz_1e21_V_per_m2": -0.62, "asymmetry": 0.65}, "C11": {"Vzz_1e21_V_per_m2": 2.88, "asymmetry": 0.92}, "H1": {"Vzz_1e21_V_per_m2": 2.83, "asymmetry": 0.07, "isotope": "2H", "quadrupole_coupling_size_MHz": 0.196, "highest_NQR_line_MHz": 0.15}, "H2": {"Vzz_1e21_V_per_m2": 2.78, "asymmetry": 0.05, "isotope": "2H", "quadrupole_coupling_size_MHz": 0.192, "highest_NQR_line_MHz": 0.146}, "H3": {"Vzz_1e21_V_per_m2": 2.79, "asymmetry": 0.04, "isotope": "2H", "quadrupole_coupling_size_MHz": 0.193, "highest_NQR_line_MHz": 0.146}, "H4": {"Vzz_1e21_V_per_m2": 2.89, "asymmetry": 0.05, "isotope": "2H", "quadrupole_coupling_size_MHz": 0.2, "highest_NQR_line_MHz": 0.152}, "H5": {"Vzz_1e21_V_per_m2": 2.81, "asymmetry": 0.04, "isotope": "2H", "quadrupole_coupling_size_MHz": 0.194, "highest_NQR_line_MHz": 0.147}, "H6": {"Vzz_1e21_V_per_m2": 2.79, "asymmetry": 0.05, "isotope": "2H", "quadrupole_coupling_size_MHz": 0.193, "highest_NQR_line_MHz": 0.147}, "H7": {"Vzz_1e21_V_per_m2": 2.89, "asymmetry": 0.07, "isotope": "2H", "quadrupole_coupling_size_MHz": 0.199, "highest_NQR_line_MHz": 0.153}, "H8": {"Vzz_1e21_V_per_m2": 2.84, "asymmetry": 0.07, "isotope": "2H", "quadrupole_coupling_size_MHz": 0.196, "highest_NQR_line_MHz": 0.15}, "H9": {"Vzz_1e21_V_per_m2": 2.41, "asymmetry": 0.21, "isotope": "2H", "quadrupole_coupling_size_MHz": 0.167, "highest_NQR_line_MHz": 0.134}, "H10": {"Vzz_1e21_V_per_m2": 2.78, "asymmetry": 0.04, "isotope": "2H", "quadrupole_coupling_size_MHz": 0.192, "highest_NQR_line_MHz": 0.146}, "H11": {"Vzz_1e21_V_per_m2": 2.88, "asymmetry": 0.14, "isotope": "2H", "quadrupole_coupling_size_MHz": 0.199, "highest_NQR_line_MHz": 0.156}, "H12": {"Vzz_1e21_V_per_m2": 2.75, "asymmetry": 0.03, "isotope": "2H", "quadrupole_coupling_size_MHz": 0.19, "highest_NQR_line_MHz": 0.144}, "O": {"Vzz_1e21_V_per_m2": 12.7, "asymmetry": 0.32, "Vzz_axis": "at 51° to the line to its nearest atom, an H", "isotope": "17O", "quadrupole_coupling_size_MHz": 7.84, "highest_NQR_line_MHz": 2.31}, "S1": {"Vzz_1e21_V_per_m2": -18.0, "asymmetry": 0.99, "isotope": "33S", "quadrupole_coupling_size_MHz": 30.2, "highest_NQR_line_MHz": 17.4}, "S2": {"Vzz_1e21_V_per_m2": 17.4, "asymmetry": 0.93, "isotope": "33S", "quadrupole_coupling_size_MHz": 29.2, "highest_NQR_line_MHz": 16.6}}}, "ground_state": {"method": "r²SCAN+rVV10", "program": "dft", "energy_above_hull_meV_per_atom": 140, "magnetic_order": "none"}, "notes_on_the_results": {"notes": ["By Löwdin's projections, O's p orbital along the axis of Vzz holds 1.36 electrons, and the two across it 1.72 each on average. These counts move charge from anions to cations, so they compare only between sites with like neighbours, and to about 0.03 electron. In our tests such counts followed large changes of a gradient, but not always those of about 10%.", "Where the asymmetry is near 1, Vzz's sign and axis say little.", "The remaining notes are on the crystal's structure and ground state.", "Its volume ends 7% smaller than in the measured structure from which it began. The calculation leaves out thermal and zero-point expansion."]}, "run_times": {"this_property": ["r²SCAN+rVV10 single point with electric field gradients (52 atoms, 84 k-points): 16 s on 16 vCPUs (AMD EPYC).", "r²SCAN+rVV10 single point (52 atoms, 84 k-points): 33 s on 16 vCPUs (AMD EPYC).", "Together these used 13 vCPU-minutes."]}}